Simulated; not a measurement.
{"material": "amorphous SiO₂/largely crystalline HfO₂ with an oxide layer of 75% Zr and 25% Ti", "family": "dipole layers between amorphous silica and largely crystalline hafnia", "design": {"dopant": "Zr", "codopant": "Ti", "share": 25}, "added_cations_1e14_per_cm2": {"Ti": 1.81, "Zr": 5.44}, "method": "Learned potentials made this structure. NEP89 quenched the two films, and PET-MAD relaxed them, and then, with every mass set to 25 u, melted the middle of the stack at 5000 K, held it at 3200 K for 4.5 ps, cooled it to 1400 K in 9 ps and then to 100 K, and relaxed it. r²SCAN at 500 eV (PAW, Γ point, dipole correction) then relaxed it for up to 12 steps, towards 0.12 eV/Å. Atoms tagged 0 stayed where the potentials put them, and those tagged 2 moved as one body. The undoped stacks' and crystalline oxides' values were calculated beforehand in the DFT code, with the same PAW files. A threshold shift is the vacuum step of a blank, which is the same stack with a layer of HfO₂, less this stack's.", "check_against_measurements": "This method missed its check: for six elements, differences between mean shifts were 0.32 V off, where 0.25 was allowed and predicting no change gives 0.44. That supports a large change's direction, and not its size. The other quantities are unchecked. Measured with Ti alone, in other stacks: about +0.25 V for 1 nm of its oxide (Maeng et al., Applied Physics Letters 96, 082905, 2010). No measured shift was compared for Zr.", "limits": "There is no silicon channel, gate metal or fixed charge, and the layer was put at the interface by hand. The potentials have no explicit long-range electrostatics. PET-MAD's energies favour large dipoles more than r²SCAN's do, so it probably exaggerates differences between layers. The slab's free faces can set its gap. The melt's height is fixed by an assumed volume for each oxide, which the added thickness mostly repeats.", "note": "This is one small glass. Its step scatters from glass to glass by 0.6 to 1.2 V, depending on the layer, so only the mean of many is a prediction. A state's shares are as the DFT code divides it among the atoms, and another division would give other shares.", "zero_of_the_shifts": "The blank only adds HfO₂ to HfO₂, which should shift nothing, yet its vacuum step lies 0.26 ± 0.05 V from that of the stack with no layer, for an unknown cause. So the zero of these shifts is unsure by about that much, and those from the blank were mostly more negative than the measured ones. This layer's mean shift is negative from the blank and positive from the stack with no layer, so the calculation doesn't show which way it moves a threshold.", "threshold_shift_of_all_cells_V": {"mean": -0.047, "standard_error": 0.061, "cells": 127, "mean_from_the_stack_with_no_layer": 0.218}, "r2SCAN": {"vacuum_step_hafnia_less_silica_eV": -1.108, "slab_gap_eV": 3.239, "highest_filled_state_shares": {"O": 0.95, "Si": 0.0, "Hf": 0.05, "Ti": 0.0, "Zr": 0.0}, "lowest_empty_state_shares": {"O": 0.21, "Si": 0.0, "Hf": 0.03, "Ti": 0.72, "Zr": 0.03}, "threshold_shift_V": -0.28, "largest_force_left_eV_per_angstrom": 0.054, "dopants": {"Ti": {"effective_coordination_number": 4.7, "oxygen_bond_angstrom": 1.901, "share_of_its_oxygens_on_Si": 0.5, "share_of_its_oxygens_on_Hf": 0.5}, "Zr": {"effective_coordination_number": 5.49, "oxygen_bond_angstrom": 2.102, "share_of_its_oxygens_on_Si": 0.41, "share_of_its_oxygens_on_Hf": 0.63}}, "Si_O_Si_bridges": 41, "oxygens_on_one_Si": 14, "O_O_bonds": 0}, "structure_from_the_learned_potentials": {"cell_angstrom": [10.5, 10.5, 29.0], "elements": "O O O Si O O Si Si O O O O O O Si O O Si Si O O O Si O O Si Si Si Si O O O Si Si O O O O O O O O O Si O Si O O O O O O Si Si Si O Si O Si O Si O O Si O Si Si O O O O O O O Hf O O O Hf O O O Hf O O O O Hf Hf Hf O Hf Hf Hf O Hf Hf O Hf O Hf Hf O O O Hf Hf O O O O O Hf O O O Hf O O O Hf Hf O Hf O Hf Hf O O O O O O O O O Hf O O O O O O O O O O O Ti O Zr O O O Zr Zr O Zr O Zr O Ti O Zr O O O O", "tags": "001010111011001110000110000011110101011110001100110011000111111100001100212122211211121222112121112111212212211112122212222121111112221122221212111111111111111111111111", "positions_angstrom": [[1.993, 1.491, 8.934], [4.124, 2.274, 7.537], [9.299, 1.629, 14.879], [9.264, 4.665, 6.013], [8.568, 8.826, 9.995], [5.684, 2.677, 5.506], [4.786, 10.401, 9.587], [2.91, 5.153, 10.356], [9.465, 2.045, 12.121], [8.797, 4.752, 7.568], [6.897, 8.24, 12.003], [1.548, 5.772, 9.675], [2.145, 7.383, 7.998], [10.11, 0.345, 8.69], [5.982, 5.686, 10.102], [9.37, 8.754, 12.593], [3.178, 3.625, 9.841], [0.971, 0.713, 7.927], [4.201, 2.12, 5.932], [4.209, 0.537, 5.57], [8.827, 8.846, 6.023], [2.37, 1.5, 12.531], [8.721, 10.242, 9.238], [0.707, 1.694, 6.644], [6.186, 9.282, 6.002], [2.077, 8.446, 6.765], [9.853, 7.606, 6.333], [4.667, 9.713, 6.39], [1.917, 2.43, 13.75], [5.151, 0.753, 12.568], [6.63, 5.332, 11.534], [6.522, 4.588, 9.027], [0.854, 7.152, 8.962], [8.384, 2.219, 10.953], [7.365, 2.613, 7.637], [4.356, 5.874, 10.066], [4.688, 10.034, 7.979], [6.057, 9.587, 10.065], [0.605, 7.1, 13.192], [0.512, 7.926, 10.421], [0.548, 3.247, 13.619], [10.065, 7.369, 7.959], [2.804, 2.816, 5.359], [7.881, 3.848, 8.554], [3.557, 9.979, 10.589], [9.549, 2.656, 13.618], [1.689, 9.894, 7.369], [1.978, 3.761, 7.636], [2.979, 3.626, 14.176], [6.63, 7.085, 9.609], [3.549, 8.567, 6.089], [7.71, 10.076, 8.026], [5.395, 2.023, 11.563], [3.302, 5.134, 13.483], [2.926, 2.761, 8.504], [8.186, 3.61, 5.34], [1.425, 3.113, 6.25], [8.158, 0.821, 10.261], [7.904, 8.316, 13.254], [7.17, 0.865, 16.147], [7.05, 8.402, 10.418], [6.98, 2.536, 11.693], [5.061, 1.484, 10.04], [0.37, 8.241, 12.062], [9.304, 6.249, 5.596], [7.235, 2.443, 6.014], [7.643, 9.903, 6.415], [7.726, 0.898, 5.724], [8.734, 3.347, 9.846], [2.71, 5.196, 11.989], [0.268, 4.088, 5.68], [0.856, 7.983, 5.781], [8.256, 4.792, 23.608], [9.307, 8.195, 20.045], [1.712, 3.04, 23.232], [9.03, 3.28, 17.587], [8.254, 1.293, 23.603], [0.241, 10.041, 21.846], [9.627, 8.29, 22.133], [6.936, 1.045, 19.272], [2.598, 6.156, 14.541], [0.239, 3.042, 21.844], [5.288, 8.149, 18.306], [0.615, 9.63, 15.354], [9.369, 4.748, 19.881], [2.964, 10.047, 21.648], [2.568, 8.074, 16.04], [1.713, 10.04, 23.234], [1.713, 6.539, 23.227], [6.964, 6.54, 23.235], [3.732, 6.723, 17.942], [2.388, 3.309, 19.561], [4.379, 8.292, 22.13], [2.372, 10.367, 19.658], [3.007, 8.292, 23.6], [8.404, 10.006, 19.497], [8.01, 6.531, 19.526], [1.419, 5.161, 19.369], [6.96, 3.04, 23.232], [1.493, 1.585, 19.858], [8.045, 2.905, 19.427], [7.709, 2.843, 15.926], [0.564, 1.291, 23.66], [6.414, 2.988, 17.726], [3.007, 4.79, 23.598], [9.627, 1.29, 22.132], [10.403, 4.813, 17.932], [5.816, 8.294, 23.66], [5.489, 3.039, 21.842], [4.162, 4.765, 16.473], [9.3, 1.331, 20.038], [8.867, 6.229, 17.734], [5.247, 1.175, 18.17], [2.966, 6.542, 21.644], [4.168, 8.256, 19.986], [5.492, 6.542, 21.845], [4.374, 1.29, 22.132], [0.566, 4.793, 23.658], [1.497, 3.369, 17.589], [8.215, 10.041, 21.649], [6.962, 10.041, 23.232], [9.625, 4.791, 22.133], [8.257, 8.29, 23.606], [5.31, 4.656, 18.386], [0.566, 8.288, 23.658], [2.562, 6.86, 19.625], [0.747, 7.398, 15.171], [2.681, 0.149, 17.721], [0.562, 5.831, 16.364], [4.195, 0.937, 19.912], [3.934, 2.91, 18.276], [8.214, 6.541, 21.65], [0.241, 6.54, 21.838], [5.815, 4.79, 23.657], [5.261, 9.842, 17.382], [4.367, 1.431, 16.104], [4.378, 4.79, 22.128], [5.813, 1.29, 23.658], [2.96, 3.036, 21.645], [3.006, 1.292, 23.608], [4.021, 4.826, 19.964], [8.211, 3.044, 21.648], [1.562, 8.493, 19.498], [5.493, 10.042, 21.839], [1.562, 9.356, 12.356], [9.24, 7.975, 15.681], [7.448, 9.576, 14.265], [7.665, 6.888, 14.008], [3.109, 10.325, 12.353], [3.78, 10.016, 14.196], [3.062, 3.046, 16.368], [4.842, 5.478, 13.837], [9.098, 10.084, 17.638], [7.066, 4.808, 15.753], [5.694, 0.596, 14.668], [6.407, 4.342, 13.221], [6.838, 4.601, 19.729], [7.532, 6.66, 16.044], [1.911, 1.638, 15.174], [9.062, 10.068, 15.721], [6.393, 6.4, 18.068], [3.864, 6.608, 15.965], [8.433, 3.772, 13.929], [2.512, 10.152, 15.839], [6.958, 8.469, 19.337], [6.219, 2.516, 14.441], [5.467, 7.45, 16.012], [4.81, 3.377, 12.186]]}, "structure_after_r2SCAN": {"cell_angstrom": [10.5, 10.5, 29.0], "elements": "O O O Si O O Si Si O O O O O O Si O O Si Si O O O Si O O Si Si Si Si O O O Si Si O O O O O O O O O Si O Si O O O O O O Si Si Si O Si O Si O Si O O Si O Si Si O O O O O O O Hf O O O Hf O O O Hf O O O O Hf Hf Hf O Hf Hf Hf O Hf Hf O Hf O Hf Hf O O O Hf Hf O O O O O Hf O O O Hf O O O Hf Hf O Hf O Hf Hf O O O O O O O O O Hf O O O O O O O O O O O Ti O Zr O O O Zr Zr O Zr O Zr O Ti O Zr O O O O", "tags": "001010111011001110000110000011110101011110001100110011000111111100001100212122211211121222112121112111212212211112122212222121111112221122221212111111111111111111111111", "positions_angstrom": [[1.993, 1.491, 8.934], [4.124, 2.274, 7.537], [9.367, 1.486, 14.682], [9.264, 4.665, 6.013], [8.582, 8.815, 9.968], [5.684, 2.677, 5.506], [4.814, 10.407, 9.557], [2.914, 5.161, 10.268], [9.507, 1.954, 11.993], [8.797, 4.752, 7.568], [6.889, 8.142, 11.901], [1.525, 5.754, 9.634], [2.145, 7.383, 7.998], [10.11, 0.345, 8.69], [5.966, 5.704, 10.04], [9.38, 8.641, 12.542], [3.213, 3.629, 9.813], [0.971, 0.713, 7.927], [4.201, 2.12, 5.932], [4.209, 0.537, 5.57], [8.827, 8.846, 6.023], [2.418, 1.432, 12.26], [8.724, 10.237, 9.225], [0.707, 1.694, 6.644], [6.186, 9.282, 6.002], [2.077, 8.446, 6.765], [9.853, 7.606, 6.333], [4.667, 9.713, 6.39], [1.981, 2.285, 13.53], [5.18, 0.753, 12.433], [6.593, 5.371, 11.482], [6.515, 4.573, 9.01], [0.854, 7.152, 8.962], [8.391, 2.207, 10.882], [7.365, 2.613, 7.637], [4.342, 5.906, 9.972], [4.688, 10.034, 7.979], [6.085, 9.607, 10.052], [0.66, 6.988, 13.054], [0.522, 7.935, 10.375], [0.634, 3.147, 13.465], [10.065, 7.369, 7.959], [2.804, 2.816, 5.359], [7.881, 3.848, 8.554], [3.569, 9.889, 10.478], [9.636, 2.562, 13.479], [1.689, 9.894, 7.369], [1.978, 3.761, 7.636], [3.064, 3.437, 13.988], [6.615, 7.09, 9.494], [3.549, 8.567, 6.089], [7.71, 10.076, 8.026], [5.401, 2.069, 11.495], [3.359, 4.951, 13.327], [2.926, 2.761, 8.504], [8.186, 3.61, 5.34], [1.425, 3.113, 6.25], [8.103, 0.819, 10.204], [7.913, 8.133, 13.133], [7.23, 0.707, 15.94], [7.05, 8.383, 10.332], [6.994, 2.587, 11.603], [5.042, 1.498, 9.986], [0.389, 8.181, 12.009], [9.304, 6.249, 5.596], [7.235, 2.443, 6.014], [7.643, 9.903, 6.415], [7.726, 0.898, 5.724], [8.774, 3.352, 9.81], [2.717, 5.161, 11.885], [0.268, 4.088, 5.68], [0.856, 7.983, 5.781], [8.288, 4.572, 23.308], [9.326, 7.973, 19.745], [1.744, 2.819, 22.932], [9.077, 3.082, 17.343], [8.286, 1.072, 23.304], [0.272, 9.82, 21.547], [9.659, 8.069, 21.833], [6.976, 0.83, 18.975], [2.566, 5.89, 14.408], [0.27, 2.821, 21.545], [5.306, 7.954, 17.981], [0.682, 9.425, 15.185], [9.404, 4.546, 19.615], [2.995, 9.827, 21.349], [2.7, 7.905, 15.76], [1.744, 9.82, 22.934], [1.745, 6.318, 22.928], [6.995, 6.319, 22.936], [3.778, 6.496, 17.644], [2.422, 3.066, 19.302], [4.411, 8.072, 21.83], [2.431, 10.133, 19.359], [3.039, 8.072, 23.3], [8.439, 9.804, 19.21], [8.029, 6.335, 19.248], [1.464, 4.925, 19.154], [6.991, 2.819, 22.933], [1.54, 1.333, 19.603], [8.072, 2.691, 19.154], [7.754, 2.674, 15.717], [0.596, 1.071, 23.36], [6.457, 2.797, 17.468], [3.039, 4.569, 23.298], [9.658, 1.07, 21.833], [10.458, 4.593, 17.73], [5.847, 8.073, 23.36], [5.52, 2.819, 21.542], [4.213, 4.534, 16.245], [9.33, 1.128, 19.746], [8.877, 5.975, 17.469], [5.287, 0.972, 17.885], [2.997, 6.321, 21.344], [4.204, 8.043, 19.68], [5.523, 6.321, 21.546], [4.406, 1.069, 21.833], [0.598, 4.572, 23.358], [1.52, 3.147, 17.349], [8.246, 9.82, 21.349], [6.994, 9.82, 22.932], [9.656, 4.57, 21.833], [8.289, 8.07, 23.306], [5.344, 4.446, 18.132], [0.598, 8.067, 23.359], [2.612, 6.631, 19.314], [0.819, 7.234, 15.033], [2.722, 0.053, 17.441], [0.672, 5.73, 16.293], [4.251, 0.704, 19.627], [3.978, 2.688, 18.031], [8.245, 6.32, 21.35], [0.273, 6.319, 21.538], [5.846, 4.57, 23.357], [5.218, 9.653, 17.056], [4.449, 1.29, 15.838], [4.41, 4.57, 21.828], [5.845, 1.069, 23.359], [2.992, 2.815, 21.345], [3.037, 1.071, 23.308], [4.047, 4.619, 19.685], [8.242, 2.823, 21.348], [1.615, 8.263, 19.135], [5.525, 9.821, 21.54], [1.552, 9.316, 12.307], [9.264, 7.788, 15.448], [7.442, 9.37, 14.148], [7.678, 6.651, 13.79], [3.126, 10.235, 12.213], [3.874, 9.853, 13.961], [3.1, 2.832, 16.138], [4.841, 5.441, 13.796], [9.184, 9.902, 17.38], [7.038, 4.648, 15.488], [5.768, 0.454, 14.451], [6.516, 4.353, 13.174], [6.866, 4.384, 19.475], [7.576, 6.482, 15.852], [1.974, 1.429, 14.907], [9.131, 9.896, 15.483], [6.415, 6.186, 17.838], [3.958, 6.372, 15.665], [8.557, 3.703, 13.802], [2.596, 9.948, 15.599], [7.003, 8.295, 18.955], [6.326, 2.395, 14.23], [5.557, 7.278, 15.796], [4.834, 3.427, 12.128]]}, "run_times": ["melt and quench of 2 cells with the learned potential PET-MAD, 64 runs (168 atoms): 2,771 to 4,837 s each on 4 vCPUs (AMD EPYC, Intel Xeon).", "r²SCAN relaxation, 128 runs (168 atoms): 106 to 725 s each on 16 vCPUs (AMD EPYC, Intel Xeon).", "HSE06 single point, 4 runs (168 atoms): 511 to 561 s each on 16 vCPUs (AMD EPYC)."]}